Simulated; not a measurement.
{"formula": "Tb2ReB6", "space_group": "Pbam", "property": "plasma frequency and Fermi velocity", "method": {"name": "r²SCAN", "program": "Our DFT code and BoltzTraP2 26.3.1", "known_error": "In our tests on 28 metals, its plasma frequencies missed the measured ones by 13% in the median and were mostly too high, most of all in the magnets Fe and FeSn, at 1.7 and 2.6 times the measured."}, "notes": ["BoltzTraP2 interpolated the bands from 650 irreducible k-points. The sums over the Fermi surface are at 300 K, without spin–orbit coupling. The plasma frequency is Drude's, unscreened. All electrons are taken to have one mean free path λ, which isn't calculated. Correlations that make electrons heavier are left out.", "The remaining notes are on the crystal's structure and ground state.", "Tb is calculated as trivalent, with its 4f electrons held in the core, so their moment and levels are left out. Its PAW file is pslibrary's, regenerated with an added f projector that was set by agreement with VASP.", "The ground state's values with spin–orbit coupling are our DFT code's without it, plus the changes that VASP finds in r²SCAN, since our DFT code can't add it with our PAW files that hold 4f electrons in the core."], "values": {"plasma_frequency_eV": 2.3, "rms_fermi_velocity_1e5_m_per_s": 3.5, "resistivity_times_mean_free_path_1e-16_ohm_m2": 35.5, "lowest_plasma_frequency_eV": 1.27, "highest_plasma_frequency_eV": 3.25, "resistivity_times_mean_free_path_along_best_axis_1e-16_ohm_m2": 18.4, "resistivity_times_mean_free_path_along_worst_axis_1e-16_ohm_m2": 111}, "structure": {"cell": {"a": 9.19, "b": 11.574, "c": 3.696}, "sites": [["Tb", "4g", 0.0577, 0.1306, 0], ["Tb", "4g", 0.1762, 0.4141, 0], ["Re", "4g", 0.138, 0.6791, 0], ["B", "4h", 0.0171, 0.2884, 0.5], ["B", "4h", 0.0533, 0.5675, 0.5], ["B", "4h", 0.1002, 0.9719, 0.5], ["B", "4h", 0.1306, 0.8137, 0.5], ["B", "4h", 0.2094, 0.2346, 0.5], ["B", "4h", 0.248, 0.5821, 0.5]], "relaxed_in": "r²SCAN", "starting_structure": "a calculated one from the Materials Project"}, "ground_state": {"method": "r²SCAN", "program": "our DFT code", "energy_above_hull_meV_per_atom": 0, "magnetic_order_without_4f_moments": "none"}, "notes_on_the_results": {"notes": ["The plasma frequency is 3.25 eV along c, 1.90 along a and 1.27 along b, with a root mean square of 2.30. On their own k-mesh, these sums have 0.18 states per eV and atom at the Fermi level.", "The resistivity times λ is 18.4 × 10⁻¹⁶ Ω m² along c, 47.4 along a and 111 along b, with a harmonic mean of 35.5."]}, "run_times": {"this_property": ["Our DFT code, r²SCAN single point with band energies, 7 runs (36 atoms, 144 k-points): from 20 s (bands at 46 k-points) to 64 s (bands at 650 k-points) on 16 vCPUs (AMD EPYC), summing to 4.8 min.", "BoltzTraP2, band interpolation and Boltzmann transport, 4 runs (36 atoms, 8 bands): from 3 s (46 irreducible k-points) to 5 s (650 irreducible k-points) on 4 vCPUs (Intel Xeon), summing to 15 s.", "Together these used 78 vCPU-minutes."]}}